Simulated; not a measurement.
{"formula": "C23H15NO", "space_group": "P-1", "property": "orbital make-up of the electronic states", "method": {"name": "r²SCAN+rVV10, with Löwdin's projections of the states", "program": "our DFT code", "known_error": "In our tests on 61 crystals, our DFT code and VASP agreed within 0.05 eV on a centre and 1 point on a share nine times in ten, but another choice of orbitals often changes a share by 10 to 60% of itself, and typically moves a centre by 0.1 eV, or by 0.3 for an early metal's d and 0.7 for a metal's p."}, "notes": ["Our DFT code projects the states on free atoms' orbitals, made orthogonal by Löwdin's method, and our own script averages over energy, so counts and shares are approximate.", "A shell's centre is the mean energy of the middle 80% of its filled states, over all its element's atoms, and its marks are the means around their 10% and 90% points. Its count includes its share of the bonds, so a formally empty shell has one too.", "What a shell has below the lowest energy that is counted, as in the 2s bands of N, O and F, is left out, so its count can be short.", "Energies are from the valence-band top, and states are counted down to −12 eV. A shell may have gaps between its marks, so its centre is a mean and needn't be a level. Weight in a distant band can pull a mark far out, and the centre too.", "The shares of the highest filled and the lowest empty state are means over any states that are degenerate with them. Those within 0.3 eV can differ, since a flatter band nearby can outweigh that state.", "The rest of the states lies in shells that aren't named, such as most elements' outer s, or in no orbital, as between the atoms."], "caution": "The crystal's structure or ground state is in some doubt; see the notes after the results.", "structure": {"cell": {"a": 9.085, "b": 9.684, "c": 9.92, "alpha": 111.68, "beta": 90.71, "gamma": 113.04}, "sites": [["C", "2i", 0.0021, 0.215, 0.108], ["C", "2i", 0.0605, 0.1451, 0.86], ["C", "2i", 0.0915, 0.3442, 0.6816], ["C", "2i", 0.1048, 0.9293, 0.1943], ["C", "2i", 0.1166, 0.4391, 0.5993], ["C", "2i", 0.117, 0.217, 0.0142], ["C", "2i", 0.1624, 0.8575, 0.9485], ["C", "2i", 0.1558, 0.9852, 0.6377], ["C", "2i", 0.179, 0.1517, 0.7575], ["C", "2i", 0.1835, 0.2573, 0.6708], ["C", "2i", 0.2189, 0.933, 0.1013], ["C", "2i", 0.2288, 0.4423, 0.5052], ["C", "2i", 0.2688, -0.0064, 0.5535], ["C", "2i", 0.2997, 0.2634, 0.5797], ["C", "2i", 0.3203, 0.3523, 0.4941], ["C", "2i", 0.3236, 0.6162, 0.021], ["C", "2i", 0.3519, 0.2307, 0.8385], ["C", "2i", 0.3614, 0.6773, 0.1824], ["C", "2i", 0.3964, 0.0182, 0.1664], ["C", "2i", 0.3895, 0.2939, 0.9961], ["C", "2i", 0.3967, 0.1682, 0.5899], ["C", "2i", 0.4404, 0.6299, 0.9373], ["C", "2i", 0.4668, 0.2416, 0.7528], ["H", "2i", 0.0003, 0.3401, 0.7512], ["H", "2i", 0.0479, 0.2724, 0.2258], ["H", "2i", 0.0463, 0.5095, 0.6098], ["H", "2i", 0.0518, 0.8745, 0.6267], ["H", "2i", 0.1463, 0.9851, 0.3129], ["H", "2i", 0.1956, 0.558, 0.9721], ["H", "2i", 0.2487, 0.8563, 0.8737], ["H", "2i", 0.2464, 0.5143, 0.4398], ["H", "2i", 0.2703, 0.8885, 0.463], ["H", "2i", 0.4073, 0.3539, 0.4202], ["H", "2i", 0.4178, 0.0115, 0.2718], ["H", "2i", 0.4104, 0.5819, 0.818], ["H", "2i", 0.4442, 0.1484, 0.1871], ["H", "2i", 0.4661, 0.9648, 0.0931], ["H", "2i", 0.4901, 0.1767, 0.5217], ["O", "2i", 0.253, 0.661, 0.2576], ["N", "2i", 0.2785, 0.2879, 0.0799]], "relaxed_in": "r²SCAN+rVV10", "starting_structure": "a measured one from the Crystallography Open Database"}, "values": {"filled_shells": {"C 2p": {"electrons_per_atom": 2.8, "centre_eV": -4.84, "lower_mark_eV": -9.5, "upper_mark_eV": -1.0}, "H 1s": {"electrons_per_atom": 0.7, "centre_eV": -5.69, "lower_mark_eV": -9.9, "upper_mark_eV": -3.1}, "O 2p": {"electrons_per_atom": 4.6, "centre_eV": -3.14, "lower_mark_eV": -6.6, "upper_mark_eV": -0.5}, "N 2p": {"electrons_per_atom": 3.4, "centre_eV": -3.54, "lower_mark_eV": -8.6, "upper_mark_eV": -1.0}}, "shares_within_0.3_eV_of_the_valence_band_top_percent": {"C 2p": 85, "O 2p": 9, "N 2p": 4, "H 1s": 1, "the rest": 1}, "shares_within_0.3_eV_of_the_conduction_band_bottom_percent": {"C 2p": 62, "N 2p": 19, "O 2p": 16, "H 1s": 1, "the rest": 2}, "shares_of_the_highest_filled_state_percent": {"C 2p": 85, "O 2p": 7, "N 2p": 5, "H 1s": 2, "the rest": 1}, "shares_of_the_lowest_empty_state_percent": {"C 2p": 62, "O 2p": 18, "N 2p": 16, "H 1s": 2, "the rest": 2}}, "ground_state": {"method": "r²SCAN+rVV10", "program": "our DFT code", "energy_above_hull_meV_per_atom": 223, "magnetic_order": "none"}, "notes_on_the_results": {"notes": ["The remaining notes are on the crystal's structure and ground state.", "Its volume ends 6% smaller than in the measured structure from which it began. The calculation leaves out thermal and zero-point expansion.", "In our tests on crystals of molecules, so narrow a gap in r²SCAN+rVV10 was typically 25 to 40% narrower than HSE06's, which may itself be too narrow."]}, "run_times": {"this_property": ["Our DFT code, r²SCAN+rVV10 single point with density of states (80 atoms, 3×3×3 k-mesh, 294-point k-mesh for the density of states): 4.8 min on 16 vCPUs (Intel Xeon)."]}}